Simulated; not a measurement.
{"formula": "Ag3CrBr2F6", "space_group": "P-1", "property": "band gap", "method": {"name": "HSE06, without phonons or spin–orbit coupling", "program": "dft", "known_error": "In our tests HSE06 left no gap in two magnets that are measured to have one of about 1 eV or more."}, "notes": ["The calculation keeps the crystal's symmetry, so it could miss a gap that needs orbitals or charges to order, or atoms to pair.", "The remaining notes are on the crystal's structure and ground state.", "r²SCAN+U can choose the wrong magnetic order, or give one to a crystal that really has none.", "With a U, an order of the d orbitals can distort a crystal far more than it really does."], "caution": "Some of these results are doubtful; see the notes after them.", "structure": {"cell": {"a": 4.955, "b": 6.268, "c": 7.142, "alpha": 64.63, "beta": 86.85, "gamma": 87.81}, "sites": [["Ag", "1a", 0, 0, 0], ["Ag", "1c", 0, 0.5, 0], ["Ag", "1f", 0.5, 0, 0.5], ["Cr", "1g", 0, 0.5, 0.5], ["Br", "2i", 0.3765, 0.1877, 0.1169], ["F", "2i", 0.2009, 0.2135, 0.6194], ["F", "2i", 0.2007, 0.6369, 0.6261], ["F", "2i", 0.2184, 0.6116, 0.2678]], "relaxed_in": "r²SCAN+U (U = 1 eV on Cr)", "starting_structure": "a calculated one from the Alexandria database"}, "values": {"band_gap_eV": 0.0, "sizes_of_the_largest_moments_within_atomic_spheres_μB": {"Cr": 1.69, "Ag": 0.39, "Br": 0.14}}, "ground_state": {"method": "r²SCAN+U", "program": "dft", "energy_above_hull_meV_per_atom": 24, "band_gap_eV": 0.0, "magnetic_order": "antiferromagnetic"}, "notes_on_the_results": {"notes": ["Those differ slightly, which adds to the error of any difference between the runs, and can by itself fail a check.", "The bands touch, cross or nearly do, so any gap is under 0.05 eV.", "The band edges aren't followed once the gap has closed, so how far the bands overlap or have crossed is unknown.", "The remaining notes are on the crystal's structure and ground state.", "The crystal's relaxation began in space group C2/m with 12 atoms in the primitive cell, and didn't keep that symmetry.", "Against the structure on which the magnetic orders were first compared, the lowest one's relaxation strains the crystal by up to 3.9% and shifts atoms by up to 0.10 Å.", "The crystal comes out as a metal with its U, which suits insulators: a U favours moments, and an order of charges or orbitals that would open a gap can be missed."]}, "run_times": {"this_property": ["HSE06 single point with band energies, 2 runs (24 atoms, 48 k-points, bands at 9 k-points, spin-polarised): 4.4 to 5.0 min each on 32 vCPUs (Intel Xeon).", "PBEsol+U single point, 4 runs (24 atoms, 8 k-points, spin-polarised): 17 to 26 s each on 4 vCPUs (Intel Xeon), summing to 83 s.", "PBEsol+U search for the lowest filling of the orbitals (24 atoms, 8 k-points, spin-polarised, light settings): 2.6 min on 4 vCPUs (Intel Xeon).", "PBEsol+U single point (24 atoms, 8 k-points, spin-polarised): 29 s on 4 vCPUs (Intel Xeon).", "Together these used 5.3 vCPU-hours."]}}